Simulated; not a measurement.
{"step": "cyclo[CH2CHCHCHCHCH]* → C6H6* + H*", "abbreviations": {"C6H6": "benzene, C6H6"}, "face": "RuAl(100)", "about": "Part of a network of reactions for the thermal atomic layer deposition of RuAl on itself. The slab was cut from the crystal at rev-vdW-DF2's lattice (a = 2.993 Å), and is 8.8 Å thick, with its lowest 57% of atoms held and Al outermost. In rev-vdW-DF2 it had the lowest surface energy of 8 endings of 5 low-index faces that aren't polar, each in its smallest cell, at chemical potentials midway between those of the film's equilibria with its two neighbouring solids. In rev-vdW-DF2's tests of this slab with Cl, CO and an adatom, a finer k-mesh than the energies' moved an energy of adsorption by up to 0.02 eV (0.9%), a wider cell (where the site was the same) by 0.02 eV (0.9%), and more held layers by 0.02 eV (1.2%), where the percentages are of those energies' mean size.", "method": "Plane-wave PAW DFT in our DFT code. rev-vdW-DF2 made the structures and vibrations, from starts that learned potentials proposed, and r²SCAN+rVV10, optB88-vdW and RPBE are single points on those structures. optB88-vdW is close kin to rev-vdW-DF2, so their agreement shows little, and RPBE has no dispersion, so it binds large fragments too weakly. A star marks what is adsorbed. Each fragment is alone in its cell on a clean face, where a film that grows is crowded and rough. Energies are electronic, with no zero-point energy unless they say so. The slab is Al48Ru36, with its lowest 48 atoms held, in a cell of 1.07 nm² by 25 Å, with a dipole correction. Its k-mesh is 2×2 shifted for structures and 3×3 for energies, which are extrapolated from a Gaussian smearing of 0.2 eV. Each energy had a search for lower electronic states. rev-vdW-DF2's also tested for a magnet, and the other methods have spin only where it found one. Wavenumbers are with the slab held still, so by the reduced mass the stretch of a bond to one of its atoms is too low, by up to about half where that atom is much the lighter. Reactants and products are each at their lowest found, and apart, from runs that aren't among those timed here. Atoms count as bonded within 1.22 times the sum of their covalent radii plus 0.1 Å, and hollows of different stacking aren't told apart.", "search": "The learned potential PET-MAD began 18 scans and 40 guesses with the bonds half made, and refined the lowest, which it also tried at 24 other places. Another learned potential climbed from 32 copies of the lowest tops. DFT tried 2 of the lowest paths, and a lower one may exist. Moves between sites and conformers are taken to be faster than the step. One calculator jumped between all these structures, which is the likely cause of any warning on its trajectory's energy.", "known_errors": ["Against 15 barriers of small molecules on Ru, Rh, Ir and NiAl, derived from measurements (three are those of functionals that match molecular beams, one of them RPBE), the mean absolute error was 0.41 eV (46% of the mean size) in rev-vdW-DF2, 0.50 (55%) in r²SCAN+rVV10, 0.35 (39%) in optB88-vdW and 0.16 (18%) in RPBE. On average rev-vdW-DF2 put the 7 from the gas 0.56 eV (77%) too low, the 5 splittings on the surface 0.29 eV (31%) too low and the 3 recombinations 0.28 eV (22%) too high. In rev-vdW-DF2, 29 differences between them of over 0.2 eV (0.87 on average) were 58% off, and 86% had the right sign. So rev-vdW-DF2 missed our pass mark (0.2 eV and 25%, with differences under 50% off and 85% right in sign). RPBE met it. Trends between faces are barely tested. No measured case had a halogen, a precursor or a large ligand, or was on Mo or a silicide.", "A random 162 steps were searched again on PET-MAD alone, about three times as hard and from another seed. In rev-vdW-DF2 its top was over 0.1 eV lower (about 14% of a typical barrier) in 24, and that much higher in 11. Only 10 of the lower ones were converged saddles that lead to the products, and those were at most 0.5 eV lower.", "As a test of the program alone, VASP made r²SCAN+rVV10 single points on the same structures for 1099 steps of smaller fragments without spin. Its barriers differed from our DFT code's by a mean 0.004 eV (0.6% of their mean size), and by at most 0.03."], "outcome": "The top is a saddle that was converged on DFT's forces, with a negative curvature along its mode. DFT relaxations from its two sides gave the structures before and after it. Those could stop at 0.05 eV/Å, so either may be a shelf and no true minimum.", "top_above_the_reactants_eV": {"rev-vdW-DF2": 0.96, "r²SCAN+rVV10": 0.88, "optB88-vdW": 0.94, "RPBE": 0.84, "range": "0.12 eV, 13% of their mean size (0.08 eV without RPBE)"}, "reaction_energy_eV": {"rev-vdW-DF2": -0.07, "r²SCAN+rVV10": -0.02, "optB88-vdW": -0.11, "RPBE": -0.12, "range": "0.10 eV, of values near zero (0.09 eV without RPBE)", "signs": "too near zero to tell"}, "rates": {"about": "By transition-state theory, at kT/h over the highest in free energy of the top and the two sides, with no tunnelling, diffusion or count of equivalent paths. Where two fragments meet, a constant is per site, and is to be multiplied by both coverages. The adsorbate's atoms vibrate harmonically on a rigid slab, with imaginary modes and those under 50 cm⁻¹ raised to that, which understates the entropy of what is loosely bound.", "°C": [200, 300, 400], "forward": {"rev-vdW-DF2_zero_point_change_to_the_top_eV": -0.1, "rev-vdW-DF2_prefactor_over_the_top_at_300_°C_per_s": "1.3e+14", "log10_rate_constant_per_s": {"rev-vdW-DF2": [4.9, 6.6, 7.8], "r²SCAN+rVV10": [5.7, 7.2, 8.3], "optB88-vdW": [5.0, 6.7, 7.8], "RPBE": [6.1, 7.6, 8.6], "range": [1.2, 1.0, 0.8], "range_without_RPBE": [0.8, 0.6, 0.5]}}, "backward": {"rev-vdW-DF2_zero_point_change_to_the_top_eV": 0.01, "rev-vdW-DF2_prefactor_over_the_top_at_300_°C_per_s": "4.3e+13", "log10_rate_constant_per_s": {"rev-vdW-DF2": [2.5, 4.5, 5.9], "r²SCAN+rVV10": [3.9, 5.6, 6.9], "optB88-vdW": [2.3, 4.3, 5.7], "RPBE": [3.3, 5.1, 6.4], "range": [1.6, 1.3, 1.2], "range_without_RPBE": [1.6, 1.3, 1.2]}}}, "in_rev-vdW-DF2": {"apart": {"cyclo[CH2CHCHCHCHCH]*": "C to 1 Al (×4)", "C6H6*": "C to 1 Al (×2)", "H*": "H to 1 Al"}, "along_the_path": {"before": {"eV_against_the_top_on_the_structures_mesh": -0.61, "parting_C7–H8_Å": 1.13, "bonded": "C to 1 Al"}, "top": {"eV_against_the_top_on_the_structures_mesh": 0.0, "parting_C7–H8_Å": 1.7, "bonded": "C to 1 Al; H to 1 Al"}, "after": {"eV_against_the_top_on_the_structures_mesh": -0.39, "parting_C7–H8_Å": 2.81, "bonded": "H to 1 Al"}}, "at_the_top": {"bonds_to_the_slab_Å": {"C1–Al(s)": [2.42], "H8–Al(s)": [1.68]}, "own_bonds_Å": {"C1–C3": 1.42, "C3–C5": 1.39, "C5–C7": 1.43, "C7–C10": 1.43, "C1–C12": 1.42, "C10–C12": 1.39}, "bader_charge_e": -0.9, "bader_charges_e": {"C1": -0.29, "C3": -0.06, "C5": -0.06, "C7": 0.02, "C10": -0.06, "C12": -0.06}, "work_function_eV": {"clean": 3.36, "with_it": 3.27}, "largest_move_of_a_slab_atom_Å": 0.15, "wavenumbers_cm-1": "549i 52 76 80 158 163 205 389 511 573 590 638 665 707 763 799 840 927 935 947 984 998 1015 1123 1141 1163 1322 1340 1414 1459 1479 1483 1605 3054 3064 3066 3078 3081 3090", "structure_Å": "C1 0.00 0.00 2.53; H2 -0.22 1.07 2.57; C3 1.33 -0.45 2.74; H4 2.15 0.27 2.72; C5 1.61 -1.78 3.02; H6 2.64 -2.09 3.23; C7 0.55 -2.75 3.13; H8 0.76 -3.81 1.82; H9 0.74 -3.66 3.69; C10 -0.79 -2.27 3.03; H11 -1.62 -2.95 3.24; C12 -1.05 -0.93 2.75; H13 -2.08 -0.58 2.72; Al(s) -0.03 0.14 0.12; Al(s) 0.80 -3.99 0.15"}}, "run_times": ["a search for a fragment's poses with the learned potential PET-MAD (97 atoms): 577 s on 16 vCPUs (AMD EPYC).", "a search for a step's saddles with the learned potential PET-MAD (97 atoms): 808 s on 16 vCPUs (AMD EPYC).", "rev-vdW-DF2 search for a saddle and its ends in our DFT code, with the learned potential PET-MAD choosing the steps (97 atoms): 600 s on 16 vCPUs (AMD EPYC).", "rev-vdW-DF2 relaxation of a slab in our DFT code (84 atoms): 28 s on 16 vCPUs (AMD EPYC).", "rev-vdW-DF2 single point on a slab in our DFT code, with a search for lower electronic states, 3 runs (84 to 97 atoms): 19 to 241 s each on 16 vCPUs (AMD EPYC).", "r²SCAN+rVV10 single point on a slab in our DFT code, with a search for lower electronic states, 2 runs (84 to 97 atoms): 89 to 187 s each on 16 vCPUs (AMD EPYC).", "optB88-vdW single point on a slab in our DFT code, with a search for lower electronic states, 2 runs (84 to 97 atoms): 42 to 45 s each on 16 vCPUs (AMD EPYC).", "RPBE single point on a slab in our DFT code, with a search for lower electronic states, 2 runs (84 to 97 atoms): 21 to 48 s each on 16 vCPUs (AMD EPYC).", "searches for saddles and their ends with a learned potential, and not DFT (97 atoms): 16 s on one shared H100.", "rev-vdW-DF2 force constants of an adsorbate by finite differences in our DFT code, 3 runs (97 atoms): 246 to 467 s each on 16 vCPUs (AMD EPYC)."]}